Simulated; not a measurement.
{"material": "amorphous SiO₂/largely crystalline HfO₂ with an oxide layer of Zr", "family": "dipole layers between amorphous silica and largely crystalline hafnia", "design": {"dopant": "Zr", "codopant": null, "share": 50}, "added_cations_1e14_per_cm2": {"Zr": 7.26}, "method": "Learned potentials made this structure. NEP89 quenched the two films, and PET-MAD relaxed them, and then, with every mass set to 25 u, melted the middle of the stack at 5000 K, held it at 3200 K for 4.5 ps, cooled it to 1400 K in 9 ps and then to 100 K, and relaxed it. r²SCAN at 500 eV (PAW, Γ point, dipole correction) then relaxed it for up to 12 steps, towards 0.12 eV/Å. Atoms tagged 0 stayed where the potentials put them, and those tagged 2 moved as one body. The undoped stacks' and crystalline oxides' values were calculated beforehand in the DFT code, with the same PAW files. A threshold shift is the vacuum step of a blank, which is the same stack with a layer of HfO₂, less this stack's.", "check_against_measurements": "This method missed its check: for six elements, differences between mean shifts were 0.32 V off, where 0.25 was allowed and predicting no change gives 0.44. That supports a large change's direction, and not its size. The other quantities are unchecked. No measured shift was compared for Zr.", "limits": "There is no silicon channel, gate metal or fixed charge, and the layer was put at the interface by hand. The potentials have no explicit long-range electrostatics. PET-MAD's energies favour large dipoles more than r²SCAN's do, so it probably exaggerates differences between layers. The slab's free faces can set its gap. The melt's height is fixed by an assumed volume for each oxide, which the added thickness mostly repeats.", "note": "This is one small glass. Its step scatters from glass to glass by 0.6 to 1.2 V, depending on the layer, so only the mean of many is a prediction. A state's shares are as the DFT code divides it among the atoms, and another division would give other shares.", "zero_of_the_shifts": "The blank only adds HfO₂ to HfO₂, which should shift nothing, yet its vacuum step lies 0.26 ± 0.05 V from that of the stack with no layer, for an unknown cause. So the zero of these shifts is unsure by about that much, and those from the blank were mostly more negative than the measured ones. This layer's mean shift is negative from the blank and positive from the stack with no layer, so the calculation doesn't show which way it moves a threshold.", "threshold_shift_of_all_cells_V": {"mean": -0.075, "standard_error": 0.065, "cells": 125, "mean_from_the_stack_with_no_layer": 0.199}, "r2SCAN": {"vacuum_step_hafnia_less_silica_eV": -1.73, "slab_gap_eV": 4.371, "highest_filled_state_shares": {"O": 0.96, "Si": 0.01, "Hf": 0.01, "Zr": 0.01}, "lowest_empty_state_shares": {"O": 0.37, "Si": 0.0, "Hf": 0.33, "Zr": 0.3}, "threshold_shift_V": 0.814, "largest_force_left_eV_per_angstrom": 0.181, "dopants": {"Zr": {"effective_coordination_number": 5.27, "oxygen_bond_angstrom": 2.081, "share_of_its_oxygens_on_Si": 0.31, "share_of_its_oxygens_on_Hf": 0.59}}, "Si_O_Si_bridges": 42, "oxygens_on_one_Si": 12, "O_O_bonds": 0}, "structure_from_the_learned_potentials": {"cell_angstrom": [10.5, 10.5, 30.0], "elements": "O O O O O O O O O O Si O O Si O Si O Si Si Si O O Si O Si Si O O O O O O O O O Si Si Si Si O O O O Si Si Si Si O O O O O O Si O Si Si Si O Si Si O O O Si O O O O O O O O O Hf O O Hf O O O O Hf Hf O Hf Hf O O O O O O O Hf Hf Hf O O O Hf O O O O Hf O O O O O Hf Hf O O O O Hf O O O Hf Hf O O Hf Hf O O O Hf O Hf O O Hf Hf O Hf O Hf O O O O Zr O Zr O Zr Zr O Zr Zr O O O O O O O O Zr O O O O Zr", "tags": "111111010110011001101100110001111110100000001100101011010100010101000000212212122222111121121111122112211112221212222211212122112222211111212211111111111111111111111111", "positions_angstrom": [[3.313, 4.693, 13.014], [4.725, 2.162, 17.176], [9.26, 9.819, 11.035], [1.18, 0.498, 10.487], [1.148, 2.77, 16.188], [9.557, 4.862, 11.667], [4.453, 9.65, 7.125], [6.62, 5.727, 16.872], [8.537, 1.467, 6.676], [8.63, 7.189, 10.971], [3.999, 6.184, 12.787], [7.376, 3.233, 5.363], [0.946, 4.693, 7.365], [3.644, 3.064, 12.723], [5.944, 0.284, 11.018], [6.876, 3.673, 9.287], [5.668, 2.308, 6.888], [6.432, 2.755, 13.623], [1.286, 2.136, 10.684], [7.638, 4.477, 6.404], [7.456, 4.8, 10.286], [6.993, 2.126, 9.724], [7.037, 1.801, 6.149], [3.736, 7.984, 9.184], [9.528, 3.4, 12.438], [10.326, 10.262, 9.906], [4.227, 7.091, 6.777], [0.634, 2.072, 6.957], [2.06, 8.692, 7.258], [9.391, 10.453, 14.917], [2.618, 2.525, 11.57], [4.413, 6.247, 11.198], [5.139, 6.591, 13.884], [10.314, 2.47, 11.325], [9.674, 8.352, 13.144], [10.15, 5.696, 7.389], [8.692, 8.546, 11.881], [1.544, 3.213, 7.694], [5.978, 0.838, 9.536], [6.539, 0.26, 5.772], [0.088, 8.867, 9.091], [5.784, 6.479, 8.754], [7.687, 3.846, 7.902], [4.573, 2.698, 8.014], [5.872, 9.364, 11.748], [4.92, 7.166, 9.949], [0.469, 8.68, 7.509], [9.09, 5.178, 6.264], [5.886, 8.264, 10.582], [5.279, 3.87, 8.929], [4.479, 9.444, 12.557], [10.352, 9.984, 6.733], [3.186, 2.481, 14.153], [10.295, 9.202, 14.372], [9.738, 0.863, 8.863], [0.53, 6.786, 16.141], [5.798, 6.813, 7.147], [8.844, 5.666, 10.415], [4.536, 1.378, 8.97], [9.944, 0.983, 7.263], [3.575, 8.362, 7.595], [7.965, 2.953, 12.929], [6.461, 5.6, 6.318], [1.285, 9.728, 13.987], [6.073, 9.755, 6.988], [6.099, 1.296, 14.297], [9.519, 5.755, 8.882], [6.605, 8.215, 6.836], [3.15, 3.108, 7.354], [6.627, 10.364, 8.404], [1.504, 2.949, 9.282], [10.481, 7.232, 6.992], [4.684, 1.385, 22.819], [9.826, 8.112, 20.788], [1.182, 8.106, 24.209], [1.179, 9.36, 22.626], [4.286, 2.259, 19.676], [6.431, 5.521, 23.108], [9.737, 0.994, 17.217], [1.184, 6.634, 22.821], [6.43, 4.146, 24.579], [8.178, 9.362, 22.626], [9.931, 5.523, 23.109], [4.684, 2.854, 24.21], [2.774, 7.215, 13.114], [1.107, 4.063, 20.467], [1.093, 9.354, 20.519], [4.782, 7.302, 17.463], [8.181, 6.637, 22.819], [9.898, 2.816, 20.885], [3.084, 0.439, 16.544], [1.185, 4.108, 22.629], [6.622, 8.211, 19.924], [6.676, 2.81, 20.459], [5.024, 0.592, 15.85], [10.091, 6.777, 19.286], [2.922, 6.559, 18.449], [2.933, 1.706, 24.636], [2.931, 4.147, 24.587], [9.984, 5.402, 20.907], [8.268, 4.059, 20.457], [9.927, 1.708, 24.636], [2.934, 6.958, 24.637], [6.317, 5.366, 20.875], [9.889, 6.187, 17.189], [6.075, 6.511, 19.003], [2.953, 4.831, 20.99], [6.431, 9.398, 24.584], [8.182, 1.39, 22.81], [4.682, 6.636, 22.817], [1.53, 2.53, 19.244], [9.929, 0.272, 23.11], [5.267, 4.056, 16.661], [6.43, 6.955, 24.636], [9.932, 6.958, 24.635], [4.688, 9.361, 22.624], [4.679, 4.109, 22.628], [2.931, 0.272, 23.109], [1.493, 7.778, 19.403], [0.821, 5.685, 15.016], [1.181, 1.384, 22.826], [4.78, 9.278, 20.475], [4.683, 8.106, 24.208], [9.971, 0.146, 20.9], [2.932, 9.399, 24.578], [8.182, 2.856, 24.205], [4.771, 3.956, 20.54], [4.571, 9.123, 15.277], [8.182, 4.114, 22.623], [6.436, 1.705, 24.633], [8.181, 8.106, 24.21], [9.93, 4.149, 24.58], [6.434, 0.269, 23.108], [6.788, 3.344, 17.915], [1.249, 5.388, 18.953], [6.173, 1.527, 18.883], [8.216, 9.423, 20.393], [3.423, 4.744, 16.252], [1.182, 2.857, 24.213], [7.364, 8.45, 15.948], [2.932, 5.519, 23.113], [9.927, 9.399, 24.581], [10.343, 8.201, 15.657], [6.069, 3.791, 14.848], [9.279, 3.469, 18.671], [8.434, 9.864, 17.01], [8.723, 3.319, 15.793], [5.767, 7.426, 15.708], [8.114, 5.786, 19.121], [8.416, 4.575, 17.231], [10.04, 1.967, 15.409], [1.195, 0.07, 18.906], [3.117, 8.965, 13.865], [2.946, 1.096, 18.373], [4.655, 10.428, 18.832], [4.173, 7.434, 19.886], [2.943, 10.173, 20.962], [6.394, 0.019, 20.975], [0.016, 3.211, 13.729], [8.981, 8.62, 18.499], [1.935, 7.193, 16.839], [6.624, 0.353, 17.042], [2.027, 4.057, 15.016], [7.253, 9.003, 12.525], [5.251, 2.961, 12.45], [4.591, 5.015, 18.754], [8.095, 0.55, 19.103], [10.14, 1.529, 19.22]]}, "structure_after_r2SCAN": {"cell_angstrom": [10.5, 10.5, 30.0], "elements": "O O O O O O O O O O Si O O Si O Si O Si Si Si O O Si O Si Si O O O O O O O O O Si Si Si Si O O O O Si Si Si Si O O O O O O Si O Si Si Si O Si Si O O O Si O O O O O O O O O Hf O O Hf O O O O Hf Hf O Hf Hf O O O O O O O Hf Hf Hf O O O Hf O O O O Hf O O O O O Hf Hf O O O O Hf O O O Hf Hf O O Hf Hf O O O Hf O Hf O O Hf Hf O Hf O Hf O O O O Zr O Zr O Zr Zr O Zr Zr O O O O O O O O Zr O O O O Zr", "tags": "111111010110011001101100110001111110100000001100101011010100010101000000212212122222111121121111122112211112221212222211212122112222211111212211111111111111111111111111", "positions_angstrom": [[3.504, 4.507, 12.888], [5.0, 1.635, 16.535], [9.248, 9.83, 11.008], [1.241, 0.419, 10.414], [1.448, 2.386, 15.85], [9.715, 4.878, 11.556], [4.453, 9.65, 7.125], [7.073, 5.208, 16.533], [8.537, 1.467, 6.676], [8.5, 7.17, 10.841], [4.232, 5.988, 12.654], [7.376, 3.233, 5.363], [0.946, 4.693, 7.365], [3.872, 2.908, 12.5], [5.884, 0.192, 10.979], [6.876, 3.673, 9.287], [5.668, 2.308, 6.888], [6.697, 2.633, 13.273], [1.4, 2.043, 10.606], [7.638, 4.477, 6.404], [7.485, 4.756, 10.307], [6.99, 2.117, 9.725], [7.037, 1.801, 6.149], [3.736, 7.984, 9.184], [9.737, 3.391, 12.274], [10.334, 10.258, 9.888], [4.227, 7.091, 6.777], [0.634, 2.072, 6.957], [2.06, 8.692, 7.258], [9.55, 10.099, 14.516], [2.778, 2.384, 11.416], [4.311, 6.025, 11.015], [5.627, 6.142, 13.463], [10.423, 2.402, 11.186], [9.831, 8.076, 12.828], [10.15, 5.696, 7.389], [8.689, 8.494, 11.759], [1.544, 3.213, 7.694], [5.978, 0.838, 9.536], [6.539, 0.26, 5.772], [0.088, 8.867, 9.091], [5.784, 6.479, 8.754], [7.687, 3.846, 7.902], [4.573, 2.698, 8.014], [5.85, 9.38, 11.895], [4.868, 7.11, 9.951], [0.469, 8.68, 7.509], [9.09, 5.178, 6.264], [5.641, 8.154, 10.883], [5.279, 3.87, 8.929], [4.648, 9.673, 12.969], [10.352, 9.984, 6.733], [3.482, 2.273, 13.925], [10.534, 8.912, 14.0], [9.738, 0.863, 8.863], [0.9, 6.494, 15.704], [5.798, 6.813, 7.147], [8.855, 5.648, 10.382], [4.536, 1.378, 8.97], [9.944, 0.983, 7.263], [3.575, 8.362, 7.595], [8.186, 2.959, 12.647], [6.461, 5.6, 6.318], [1.475, 9.559, 13.695], [6.073, 9.755, 6.988], [6.592, 1.106, 13.825], [9.519, 5.755, 8.882], [6.605, 8.215, 6.836], [3.15, 3.108, 7.354], [6.627, 10.364, 8.404], [1.504, 2.949, 9.282], [10.481, 7.232, 6.992], [5.215, 0.831, 22.296], [10.357, 7.572, 20.343], [1.713, 7.552, 23.686], [1.71, 8.806, 22.103], [4.793, 1.714, 19.103], [6.962, 4.968, 22.585], [10.296, 0.464, 16.743], [1.715, 6.081, 22.298], [6.961, 3.593, 24.056], [8.709, 8.808, 22.103], [10.462, 4.969, 22.586], [5.214, 2.301, 23.687], [3.248, 7.115, 13.283], [1.651, 3.54, 19.927], [1.625, 8.816, 19.99], [5.212, 6.717, 16.973], [8.712, 6.084, 22.296], [10.454, 2.284, 20.345], [3.523, -0.251, 15.845], [1.716, 3.555, 22.106], [7.134, 7.698, 19.415], [7.193, 2.252, 19.992], [5.616, 0.138, 15.246], [10.593, 6.254, 18.828], [3.407, 6.04, 17.84], [3.464, 1.153, 24.113], [3.462, 3.594, 24.064], [10.516, 4.847, 20.41], [8.788, 3.509, 19.962], [10.458, 1.154, 24.113], [3.464, 6.404, 24.114], [6.82, 4.812, 20.379], [10.333, 5.752, 16.731], [6.542, 5.993, 18.546], [3.48, 4.263, 20.482], [6.962, 8.844, 24.061], [8.713, 0.836, 22.287], [5.213, 6.083, 22.294], [2.072, 1.991, 18.704], [10.46, -0.282, 22.586], [5.552, 3.586, 16.372], [6.961, 6.402, 24.113], [10.462, 6.404, 24.112], [5.219, 8.807, 22.101], [5.21, 3.556, 22.105], [3.462, -0.282, 22.586], [1.996, 7.222, 18.913], [1.177, 5.439, 14.548], [1.712, 0.831, 22.303], [5.279, 8.742, 19.945], [5.214, 7.552, 23.685], [10.51, -0.388, 20.366], [3.463, 8.845, 24.055], [8.712, 2.302, 23.682], [5.304, 3.38, 20.043], [5.295, 8.619, 15.093], [8.713, 3.56, 22.1], [6.967, 1.151, 24.11], [8.712, 7.553, 23.687], [10.461, 3.596, 24.057], [6.965, -0.284, 22.585], [7.116, 2.8, 17.476], [1.726, 4.849, 18.413], [6.701, 0.951, 18.423], [8.751, 8.872, 19.896], [3.663, 4.436, 16.139], [1.712, 2.304, 23.69], [7.922, 7.877, 15.647], [3.463, 4.966, 22.59], [10.458, 8.846, 24.058], [10.679, 7.925, 15.302], [6.297, 3.572, 14.54], [9.669, 2.881, 18.163], [8.916, 9.365, 16.586], [8.958, 2.722, 15.413], [6.296, 6.906, 15.257], [8.62, 5.234, 18.676], [8.823, 4.081, 16.786], [10.402, 1.536, 14.97], [1.769, -0.473, 18.363], [3.305, 8.842, 14.245], [3.465, 0.58, 17.786], [5.124, 9.885, 18.275], [4.679, 6.9, 19.368], [3.465, 9.636, 20.456], [6.888, -0.495, 20.428], [0.268, 3.091, 13.517], [9.547, 8.11, 18.078], [2.34, 6.954, 16.327], [7.142, -0.036, 16.521], [2.303, 3.776, 14.777], [7.318, 8.98, 12.514], [5.462, 2.836, 12.16], [5.069, 4.482, 18.324], [8.609, -0.009, 18.59], [10.689, 0.996, 18.704]]}, "run_times": ["melt and quench of 2 cells with the learned potential PET-MAD, 64 runs (168 atoms): 2,068 to 5,684 s each on 4 vCPUs (AMD EPYC, Intel Xeon).", "r²SCAN relaxation, 127 runs (168 atoms): 86 to 1,013 s each on 16 vCPUs (AMD EPYC, Intel Xeon).", "HSE06 single point, 4 runs (168 atoms): 453 to 601 s each on 16 vCPUs (AMD EPYC)."]}